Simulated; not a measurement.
{"formula": "Ba2TiO4", "space_group": "P2_1/c", "property": "Seebeck coefficient against doping and temperature", "of": {"carriers": "electrons"}, "method": {"name": "Boltzmann equation at a constant relaxation time, on HSE06's bands with spin–orbit coupling, as our own script fitted them to its levels and r²SCAN's", "program": "The DFT code and BoltzTraP2 26.3.1"}, "notes": ["BoltzTraP2 interpolated the bands from 168 k-points that symmetry leaves distinct, and misses further points near the edges by about 3 meV.", "Each mass is that of one parabolic band with as many electrons and the same conductivity or Seebeck coefficient.", "The values without an axis are for grains of all orientations side by side. In so low a symmetry the axes are the conductivity's principal ones, which are found anew at each doping and temperature.", "While one sign of carrier conducts, the coefficient depends on how the relaxation time changes with energy, and not on its length. The second set of values has scattering in proportion to the density of states, which in doped crystals missed measurements by more, nearly always falling short, and sometimes had the wrong sign.", "Doping only moves the Fermi level in the static crystal's bands, which is crude at 10²¹ per cm³. Phonon drag and polarons are left out, and whether the crystal can be so doped or so heated isn't calculated.", "The remaining notes are on the crystal's structure and ground state.", "In a wide-gap oxide of Ti, V, Nb, Ta, Mo or W, the gap in r²SCAN is typically 0 to 15% below the measured edge of absorption, by our tests."], "caution": "Some of these results are doubtful; see the notes after them.", "values": {"net_doping_per_cm3": [1e+18, 1e+19, 1e+20, 1e+21], "seebeck_coefficient_microvolt_per_K": {"300 K": [-464, -269, -97, -48], "600 K": [-559, -362, -180, -85], "900 K": [-641, -444, -256, -122]}, "seebeck_coefficient_with_scattering_by_density_of_states_microvolt_per_K": {"300 K": [-414, -223, -59, 58], "600 K": [-496, -299, -109, 45], "900 K": [-556, -358, -164, 6]}, "seebeck_coefficient_by_axis_microvolt_per_K": {"best conducting": {"300 K": [-465, -270, -96, -12], "600 K": [-549, -352, -164, -49], "900 K": [-615, -417, -226, -90]}, "second": {"300 K": [-464, -269, -99, -50], "600 K": [-563, -366, -185, -84], "900 K": [-646, -449, -261, -172]}, "third": {"300 K": [-458, -263, -96, -88], "600 K": [-585, -389, -220, -134], "900 K": [-696, -499, -315, -111]}}, "conductivity_over_relaxation_time_1e18_per_ohm_m_s": {"300 K": [0.039, 0.39, 3.8, 16], "600 K": [0.033, 0.33, 2.9, 14], "900 K": [0.022, 0.22, 2.0, 12]}, "conductivity_over_relaxation_time_by_axis_1e18_per_ohm_m_s": {"best conducting": {"300 K": [0.065, 0.65, 6.4, 18], "600 K": [0.053, 0.53, 4.7, 17], "900 K": [0.033, 0.33, 3.0, 14]}, "second": {"300 K": [0.034, 0.34, 3.3, 15], "600 K": [0.029, 0.28, 2.6, 13], "900 K": [0.02, 0.2, 1.8, 12]}, "third": {"300 K": [0.02, 0.2, 1.8, 15], "600 K": [0.017, 0.17, 1.6, 13], "900 K": [0.014, 0.14, 1.4, 11]}}, "fermi_level_above_the_conduction_band_bottom_eV": {"300 K": [-0.07, -0.01, 0.09, 0.27], "600 K": [-0.21, -0.09, 0.05, 0.24], "900 K": [-0.39, -0.21, -0.02, 0.2]}, "conductivity_mass_in_electron_masses": {"300 K": [0.71, 0.71, 0.74, 1.8], "600 K": [0.85, 0.86, 0.96, 2.0], "900 K": [1.3, 1.3, 1.4, 2.3]}, "seebeck_mass_in_electron_masses": {"300 K": [0.79, 0.79, 0.75, 1.6], "600 K": [0.83, 0.83, 0.87, 1.5], "900 K": [1.0, 1.1, 1.1, 1.5]}, "highest_power_factor_over_relaxation_time_1e10_W_per_m_K2_s": {"300 K": 4.0, "600 K": 11, "900 K": 19}, "doping_at_that_power_factor_per_cm3": {"300 K": 5e+19, "600 K": 1e+21, "900 K": 8e+20}, "seebeck_coefficient_at_that_power_factor_microvolt_per_K": {"300 K": -143, "600 K": -85, "900 K": -130}, "with_a_coefficient_of_at_least_100_microvolt_per_K": {"highest_power_factor_over_relaxation_time_1e10_W_per_m_K2_s": {"600 K": 10}, "doping_at_that_power_factor_per_cm3": {"600 K": 5e+20}, "seebeck_coefficient_at_that_power_factor_microvolt_per_K": {"600 K": -100}}, "gap_of_these_bands_eV": 5.73}, "structure": {"cell": {"a": 6.148, "b": 7.682, "c": 11.873, "beta": 117.45}, "sites": [["Ba", "4e", 0.0251, -0.0011, 0.3007], ["Ba", "4e", 0.3069, 0.1594, 0.0743], ["Ti", "4e", 0.3434, 0.72, 0.0828], ["O", "4e", 0.1424, 0.6755, 0.6375], ["O", "4e", 0.2591, 0.6813, 0.4281], ["O", "4e", 0.2791, 0.0091, 0.5655], ["O", "4e", 0.3336, 0.2397, 0.8116]], "relaxed_in": "r²SCAN", "starting_structure": "a measured one from the Crystallography Open Database"}, "ground_state": {"method": "r²SCAN", "program": "dft", "energy_above_hull_meV_per_atom": 0, "magnetic_order": "none"}, "notes_on_the_results": {"notes": ["The bands are r²SCAN's, corrected by a fit to HSE06's own levels at 48 k-points. Near the edges the fit misses a point that is left out of it by about 17 meV, on average.", "The bands have a gap of 5.73 eV, against a gap of 4.80 eV in r²SCAN with spin–orbit coupling.", "Within 0.3 eV of their bottom, the conduction bands have minima at Γ (one valley), at a point near k = (0.2, 0, 0.19) (2 valleys, 0.22 eV higher) and at Γ (one valley, 0.24 eV higher). Here k is in the reciprocal axes of the conventional cell. Near the conduction band's bottom the fit misses one of HSE06's own levels by 33 meV, so a valley there may be only the fit's, and the electrons' masses and coefficients may be well off. Valleys with a barrier of under 15 meV between them count as one.", "The highest power factor is sought among the dopings of 10¹⁷ to 10²¹ per cm³ that give the coefficient the carriers' own sign, and leave the Fermi level within 0.5 eV of the gap. At 600 K it is still rising at one of those limits. At 600 K its coefficient is under 100 μV/K in size, so the carriers' own conduction of heat would leave a poor thermoelectric."], "on_the_method": {"known_error": "In our only tests with gaps over 1 eV in r²SCAN, on three oxides and TiCoSb, whose gaps reach 2.2 eV, it fell short of all 14 measured coefficients, typically by a third."}}, "run_times": {"this_property": ["r²SCAN+SOC single point with band energies, 7 runs (28 atoms, 24 k-points): from 20 s (bands at 6 k-points) to 76 s (bands at 60 k-points) on 16 vCPUs (AMD EPYC), summing to 5.2 min.", "Gaussian-process model of a hybrid's correction to the bands, 4 runs: 1 to 2 s each on 4 vCPUs (AMD EPYC), summing to 6 s.", "HSE06+SOC single point with band energies, 7 runs (28 atoms, 12 k-points, bands at 6 k-points, light settings): 2.2 to 2.9 min each on 32 vCPUs (AMD EPYC), summing to 18 min.", "BoltzTraP2, band interpolation and Boltzmann transport (28 atoms, 35 bands, 168 irreducible k-points): 5 s on 4 vCPUs (AMD EPYC).", "BoltzTraP2, band interpolation and search for valleys (28 atoms, 35 bands, 168 irreducible k-points): 2 s on 4 vCPUs (AMD EPYC).", "Together these used 11 vCPU-hours."]}}